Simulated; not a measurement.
{"formula": "Sb2O5", "space_group": "C2/c", "property": "relaxed structure and ground state", "method": {"name": "optB88-vdW", "program": "VASP 6.6.1", "in_general": "The crystal is relaxed with density functional theory in VASP, a plane-wave PAW code, using optB88-vdW, a nonlocal van der Waals functional, with spin. DFT starts from a learned potential's guess (PET-MAD or PET-OMat) where that lies near the starting structure, and from the starting structure too where the guess goes far. A few collinear magnetic orders are tried wherever a moment survives, and the relaxation keeps the starting symmetry unless such an order lowers it. All this is at 0 K, for perfectly ordered crystals, without zero-point energy, spin–orbit coupling or a Hubbard U. VASP gives the energies, forces and stresses, and our own optimiser moves the atoms and the cell, with the stress corrected for the finite cutoff.", "caveats": ["This is the usual monoclinic Sb₂O₅. An early report has it as cubic."]}, "values": {"volume_Å3_per_atom": 11.92, "density_g_per_cm3": 6.44, "formation_energy_eV_per_atom": -1.372, "band_gap_eV": 0.54, "least_direct_gap_eV": 0.62, "magnetic_order": "none"}, "structure": {"cell": {"a": 12.84, "b": 4.868, "c": 5.498, "beta": 103.69}, "sites": [["Sb", "8f", 0.1376, 0.2396, 0.2796], ["O", "4e", 0, 0.4237, 0.25], ["O", "8f", 0.1006, 0.0894, 0.9454], ["O", "8f", 0.2024, 0.4192, 0.6242]], "relaxed_in": "optB88-vdW", "starting_structure": "a measured one from the Crystallography Open Database", "before_relaxation": {"space_group": "C2/c", "cell": {"a": 12.646, "b": 4.782, "c": 5.425, "beta": 103.91}, "sites": [["Sb", "8f", 0.1378, 0.2409, 0.2798], ["O", "4e", 0, 0.4194, 0.25], ["O", "8f", 0.1029, 0.0853, 0.949], ["O", "8f", 0.2029, 0.4201, 0.6248]]}}, "measured": ["Measured at an unlisted temperature: a = 12.646 Å, b = 4.782 Å, c = 5.425 Å and β = 103.91° (Jansen, Acta Crystallographica B, 1979; COD 9011205). The relaxed volume is 4.8% larger. In the measured cell, the relaxed fractional coordinates put every atom within 0.04 Å of its measured place."], "notes_on_the_results": {"notes": ["Relaxed Sb₂O₅: space group C2/c, 14 atoms in the primitive cell, 11.92 Å³ per atom, 6.44 g/cm³", "Neighbours: Sb has 6 O at 1.93 to 2.14 Å [SbO₆ octahedron, uneven bonds, angles 77 to 96°]. O1 has 2 Sb at 1.95 Å (125° apart). O2 has 2 Sb at 1.93 and 1.96 Å (136° apart). O3 has 3 Sb (1 at 2.07, 1 at 2.13 and 1 at 2.14 Å). The shortest Sb–Sb distance is 3.30 Å.", "Formation energy: −1.372 eV per atom, from rhombohedral Sb (space group R-3m) and O₂ molecules.", "Magnetism: no moments survive from a start with parallel spins.", "Band gap (optB88-vdW): 0.54 eV, indirect, from a point near k = (0.25, 0, −0.17) to Γ. At their nearest, the two edges' k-points lie 0.21 Å⁻¹ apart. The least direct gap is 0.62 eV, at Γ. Here k is in the reciprocal axes of the conventional cell."]}, "run_times": {"this_calculation": ["VASP, optB88-vdW single point, 2 runs (14 atoms): 68 s (36 k-points, spin-polarised, light settings) and 2.4 min (120 k-points) on 16 vCPUs.", "The learned potential PET-OMat, finite-difference Hessian to precondition DFT's relaxation (14 atoms): 17 s on 4 vCPUs (AMD EPYC).", "VASP, optB88-vdW relaxation (14 atoms, 60 k-points, 3 steps): 3.1 min on 16 vCPUs (Intel Xeon).", "VASP, optB88-vdW single point with band energies (14 atoms, 120 k-points, bands at 233 k-points): 6.5 min on 16 vCPUs (Intel Xeon).", "Together these used 3.5 vCPU-hours."]}}